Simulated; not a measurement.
{"formula": "La3AuO6", "space_group": "P2/m", "property": "band gap", "method": {"name": "HSE06, without phonons or spin–orbit coupling, but for the values that name the coupling", "program": "dft", "known_error": "In our one test on a compound with trivalent Cu, Ag or Au, the mixed-valent AgO, HSE06's gap was a few tenths of an eV narrower than the measured one, though it often overstates other metals' gaps between d levels."}, "notes": ["If this gap lies between the filled and the empty d levels of Au, excitations within that shell can absorb light far below it.", "The change that spin–orbit coupling makes to the gap is from HSE06 made self-consistent with it.", "Coordinates of k are in the reciprocal axes of the conventional cell."], "structure": {"cell": {"a": 3.993, "b": 5.75, "c": 6.978, "beta": 104.17}, "sites": [["La", "1a", 0, 0, 0], ["La", "2n", 0.3859, 0.5, 0.726], ["Au", "1c", 0, 0, 0.5], ["O", "2j", 0.5, 0.2536, 0], ["O", "4o", 0.1378, 0.2494, 0.3335]], "relaxed_in": "r²SCAN", "starting_structure": "a calculated one, made by putting other elements into a structure from the Materials Project or the Crystallography Open Database and relaxing it with the learned potential PET-OMat"}, "values": {"band_gap_eV": 3.38, "gap_type": "direct", "valence_top_at": "zone-boundary point k = (0, 0.5, 0.5)", "conduction_bottom_at": "zone-boundary point k = (0, 0.5, 0.5)", "least_direct_gap_eV": 3.38, "band_gap_with_spin_orbit_eV": 3.39, "gap_type_with_spin_orbit": "indirect, but nearly direct", "least_direct_gap_with_spin_orbit_eV": 3.41}, "ground_state": {"method": "r²SCAN", "program": "dft", "energy_above_hull_meV_per_atom": 0, "band_gap_eV": 2.19, "band_gap_with_spin_orbit_eV": 2.16, "magnetic_order": "none"}, "notes_on_the_results": {"notes": ["In hindsight, the test on AgO probably shows no error of HSE06's.", "The remaining notes are on the crystal's structure and ground state.", "The crystal's relaxation began in space group P-1 with 10 atoms in the primitive cell, and ended within 0.03 Å of the higher symmetry of space group P2/m."]}, "run_times": {"this_property": ["HSE06 single point with band energies, 2 runs (10 atoms): 13 s (30 k-points, bands at 2 k-points) and 18 s (72 k-points, bands at 4 k-points) on 16 vCPUs (AMD EPYC).", "HSE06+SOC single point with band energies (10 atoms, 30 k-points, bands at 2 k-points): 87 s on 16 vCPUs (AMD EPYC).", "Together these used 31 vCPU-minutes."]}}